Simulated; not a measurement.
{"formula": "V6O13", "space_group": "C2/m", "property": "electric field gradients and quadrupole couplings", "method": {"name": "r²SCAN+U (U = 1 eV on V)", "program": "dft", "known_error": "In our tests on 74 crystals, none a known magnet or with a U, 83 quadrupole couplings lay typically 10% from the measured ones, but small ones can be far off, and in four salts with nearly degenerate d orbitals Fe's Mössbauer splittings were mostly 1.6 to 3 times too large."}, "notes": ["The gradients are for atoms at rest. Vzz is the tensor's principal value of largest size. A coupling is the size of eQVzz/h, for the isotope's tabulated quadrupole moment Q (Stone, IAEA, INDC(NDS)-0833, 2021). A site's number counts its element's sites in the structure's order.", "The gradients are those of the magnetic state, whose order, uneven filling of the orbitals or slight distortion can give a site a gradient or an asymmetry that the structure's symmetry forbids. Where it makes a site's atoms differ, the largest is given. An NQR line leaves out the hyperfine field of that order, which would split it.", "The remaining notes are on the crystal's structure and ground state.", "r²SCAN+U can choose the wrong magnetic order, or give one to a crystal that really has none.", "A U can give moments to a compound with one d electron that really has none, as it does the metal SrVO₃, and VO₂, whose ions really pair."], "caution": "Some of these results are doubtful; see the notes after them.", "structure": {"cell": {"a": 11.917, "b": 3.662, "c": 10.145, "beta": 100.83}, "sites": [["V", "4i", 0.0868, 0, 0.6386], ["V", "4i", 0.1474, 0, 0.0019], ["V", "4i", 0.2125, 0, 0.364], ["O", "2a", 0, 0, 0], ["O", "4i", 0.0607, 0, 0.4069], ["O", "4i", 0.1135, 0, 0.8033], ["O", "4i", 0.1772, 0, 0.1987], ["O", "4i", 0.2482, 0, 0.591], ["O", "4i", 0.3196, 0, 0.9991], ["O", "4i", 0.3806, 0, 0.3852]], "relaxed_in": "r²SCAN+U (U = 1 eV on V)", "starting_structure": "a measured one from the Crystallography Open Database"}, "values": {"sites": {"V1": {"Vzz_1e21_V_per_m2": -2.7, "asymmetry": 0.92, "Vzz_axis": "at 62° to its shortest bond (to O)", "isotope": "51V", "quadrupole_coupling_size_MHz": 3.39, "highest_NQR_line_MHz": 0.661}, "V2": {"Vzz_1e21_V_per_m2": 0.86, "asymmetry": 0.86, "Vzz_axis": "towards a neighbouring O", "isotope": "51V", "quadrupole_coupling_size_MHz": 1.08, "highest_NQR_line_MHz": 0.213}, "V3": {"Vzz_1e21_V_per_m2": 5.76, "asymmetry": 0.28, "Vzz_axis": "towards a neighbouring O", "isotope": "51V", "quadrupole_coupling_size_MHz": 7.24, "highest_NQR_line_MHz": 1.54}, "O1": {"Vzz_1e21_V_per_m2": -0.85, "asymmetry": 0.45, "isotope": "17O", "quadrupole_coupling_size_MHz": 0.528, "highest_NQR_line_MHz": 0.153}, "O2": {"Vzz_1e21_V_per_m2": -3.35, "asymmetry": 0.27, "isotope": "17O", "quadrupole_coupling_size_MHz": 2.08, "highest_NQR_line_MHz": 0.614}, "O3": {"Vzz_1e21_V_per_m2": 2.27, "asymmetry": 0.25, "isotope": "17O", "quadrupole_coupling_size_MHz": 1.41, "highest_NQR_line_MHz": 0.417}, "O4": {"Vzz_1e21_V_per_m2": 1.76, "asymmetry": 0.2, "isotope": "17O", "quadrupole_coupling_size_MHz": 1.09, "highest_NQR_line_MHz": 0.324}, "O5": {"Vzz_1e21_V_per_m2": 2.71, "asymmetry": 0.64, "isotope": "17O", "quadrupole_coupling_size_MHz": 1.68, "highest_NQR_line_MHz": 0.47}, "O6": {"Vzz_1e21_V_per_m2": 3.03, "asymmetry": 0.29, "isotope": "17O", "quadrupole_coupling_size_MHz": 1.88, "highest_NQR_line_MHz": 0.554}, "O7": {"Vzz_1e21_V_per_m2": -5.32, "asymmetry": 0.99, "isotope": "17O", "quadrupole_coupling_size_MHz": 3.29, "highest_NQR_line_MHz": 0.872}}}, "ground_state": {"method": "r²SCAN+U", "program": "dft", "energy_above_hull_meV_per_atom": 0, "magnetic_order": "ferromagnetic", "kind_of_order_is_decided_in_this_method": false}, "notes_on_the_results": {"notes": ["At V2, a coarser mesh of k-points changes the gradient by 6%.", "By Löwdin's projections, V1's d orbitals hold 3.19 electrons, and dxy + dx²−y² − (dxz + dyz)/2 − dz² is −0.07, with z along the axis of Vzz; V2's d orbitals hold 3.16 electrons, and dxy + dx²−y² − (dxz + dyz)/2 − dz² is +0.15, with z along the axis of Vzz; V3's d orbitals hold 3.21 electrons, and dxy + dx²−y² − (dxz + dyz)/2 − dz² is +0.37, with z along the axis of Vzz. These counts move charge from anions to cations, so they compare only between sites with like neighbours, and to about 0.03 electron. A positive imbalance makes Vzz more positive, but uneven p orbitals, which aren't counted, often outweigh it.", "At O1, O2, O3, O4, O5, O6 and O7, a coarser mesh of k-points may change the gradient by up to a quarter, or by 0.04 × 10²¹ V/m² where it is small.", "Where the asymmetry is near 1, Vzz's sign and axis say little.", "The remaining notes are on the crystal's structure and ground state.", "The magnetic order is undecided, since the lowest states are too close to rank with confidence.", "The electrons with a U may settle in several states, and this is the lowest that a search found in this cell.", "The crystal comes out as a metal with its U, which suits insulators: a U favours moments, and an order of charges or orbitals that would open a gap can be missed."]}, "run_times": {"this_property": ["r²SCAN+U single point with electric field gradients, 2 runs (19 atoms, spin-polarised): 54 s (960 k-points) and 80 s (432 k-points) on 16 vCPUs (AMD EPYC).", "r²SCAN+U single point (19 atoms, 648 k-points, spin-polarised): 2.2 min on 16 vCPUs (AMD EPYC).", "Together these used 71 vCPU-minutes."]}}